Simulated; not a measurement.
{"formula": "Mg2Zn3Ga", "space_group": "Cm", "property": "orbital make-up of the electronic states", "method": {"name": "r²SCAN, with Löwdin's projections of the states", "program": "our DFT code", "known_error": "In our tests on 61 crystals, our DFT code and VASP agreed within 0.05 eV on a centre and 1 point on a share nine times in ten, but another choice of orbitals often changes a share by 10 to 60% of itself, and typically moves a centre by 0.1 eV, or by 0.3 for an early metal's d and 0.7 for a metal's p."}, "notes": ["Our DFT code projects the states on free atoms' orbitals, made orthogonal by Löwdin's method, and our own script averages over energy, so counts and shares are approximate.", "A shell's centre is the mean energy of the middle 80% of its filled states, over all its element's atoms, and its marks are the means around their 10% and 90% points. Its count includes its share of the bonds, so a formally empty shell has one too.", "In our tests against measurement (in arXiv:1505.05245 and arXiv:2007.11150), r²SCAN put the d states of Zn and Cd 1.6 to 3.2 eV too high.", "Energies are from the Fermi level, and states are counted down to −17 eV. A shell may have gaps between its marks, so its centre is a mean and needn't be a level. Weight in a distant band can pull a mark far out, and the centre too.", "Densities of states are of both spins, and are converged to about 5%, except beside narrow peaks and in dips. Those at the Fermi level are averaged over about 0.1 eV, so beside a steep edge they take in its tail."], "caution": "Some of these results are doubtful; see the notes after them.", "structure": {"cell": {"a": 9.911, "b": 4.246, "c": 6.499, "beta": 131.28}, "sites": [["Mg", "2a", 0, 0, 0], ["Mg", "2a", 0.0879, 0, 0.59], ["Zn", "2a", 0.3794, 0, 0.1735], ["Zn", "2a", 0.3822, 0, 0.5882], ["Zn", "2a", 0.7085, 0, 0.003], ["Ga", "2a", 0.7077, 0, 0.4134]], "relaxed_in": "r²SCAN", "starting_structure": "a calculated one from the Alexandria database"}, "values": {"filled_shells": {"Zn 3d": {"electrons_per_atom": 10.0, "centre_eV": -7.78, "lower_mark_eV": -8.2, "upper_mark_eV": -7.3}, "Ga 4s": {"electrons_per_atom": 1.7, "centre_eV": -6.77, "lower_mark_eV": -9.4, "upper_mark_eV": -2.4}, "Ga 4p": {"electrons_per_atom": 3.7, "centre_eV": -3.18, "lower_mark_eV": -7.0, "upper_mark_eV": -0.7}}, "states_at_the_fermi_level_per_eV_per_atom": 0.26, "mean_states_per_eV_per_atom_in_ranges_from_the_fermi_level": {"−1.5 to 0 eV": 0.3, "−0.3 to 0 eV": 0.28, "0 to 0.3 eV": 0.24, "0 to 1.5 eV": 0.29}, "shares_at_the_fermi_level_percent": {"Ga 4p": 27, "Ga 4s": 3, "Zn 3d": 1, "the rest": 69}, "states_at_the_fermi_level_per_eV_per_atom_of_its_element": {"Zn 3d": 0.007, "Ga 4s": 0.04, "Ga 4p": 0.42}}, "ground_state": {"method": "r²SCAN", "program": "our DFT code", "energy_above_hull_meV_per_atom": 45, "magnetic_order": "none"}, "notes_on_the_results": {"notes": ["Within 1.5 eV of the Fermi level the density of states, per eV and atom and averaged over about 0.1 eV, is highest (0.36) at +1.10 eV. Within 1.5 eV of the Fermi level it is lowest (0.24) at +0.35 eV.", "The rest of the states lies in shells that aren't named, such as most elements' outer s, or in no orbital, as between the atoms. At the Fermi level it is so large that the named shells are a poor description. Most metals' empty p shells aren't projected on, so their neighbours' counts and shares take in part of that weight."]}, "run_times": {"this_property": ["Our DFT code, r²SCAN single point with density of states (6 atoms, 10×10×10 k-mesh, 18×18×18 k-mesh for the density of states): 78 s on 16 vCPUs (AMD EPYC)."]}}